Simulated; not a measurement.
{"formula": "CmAs", "space_group": "Fm-3m", "property": "orbital make-up of the electronic states", "method": {"name": "r²SCAN+rVV10, with Löwdin's projections of the states", "program": "our DFT code", "known_error": "In our tests on 61 crystals, our DFT code and VASP agreed within 0.05 eV on a centre and 1 point on a share nine times in ten, but another choice of orbitals often changes a share by 10 to 60% of itself, and typically moves a centre by 0.1 eV, or by 0.3 for an early metal's d and 0.7 for a metal's p."}, "notes": ["Our DFT code projects the states on free atoms' orbitals, made orthogonal by Löwdin's method, and our own script averages over energy, so counts and shares are approximate.", "A shell's centre is the mean energy of the middle 80% of its filled states, over all its element's atoms, and its marks are the means around their 10% and 90% points. Its count includes its share of the bonds, so a formally empty shell has one too.", "Energies are from the Fermi level, and states are counted down to −12 eV, or −17 for Cm 6d, As 4s and As 4p. A shell may have gaps between its marks, so its centre is a mean and needn't be a level. Weight in a distant band can pull a mark far out, and the centre too.", "In reality the 5f states of Cm are much changed by spin–orbit coupling and by correlation, which are left out, so their figures are only a rough guide.", "Densities of states are of both spins, and are converged to about 5%, except beside narrow peaks and in dips. Those at the Fermi level are averaged over about 0.1 eV, so beside a steep edge they take in its tail.", "The rest of the states lies in shells that aren't named, such as most elements' outer s, or in no orbital, as between the atoms. Most metals' empty p shells aren't projected on, so their neighbours' counts and shares take in part of that weight.", "The d shell of Cm is wide enough to take in part of the neighbours' states, so its weight in the filled states and at the Fermi level can be too high.", "The remaining notes are on the crystal's structure and ground state.", "Nearly all the compounds of Cm from which the hull is built are copies of like elements' compounds, so a missing competing phase is likelier than usual."], "caution": "The crystal's structure or ground state is in some doubt; see the notes after the results.", "structure": {"cell": {"a": 5.908}, "sites": [["Cm", "4a", 0, 0, 0], ["As", "4b", 0.5, 0.5, 0.5]], "relaxed_in": "r²SCAN+rVV10", "starting_structure": "a measured one from the Crystallography Open Database"}, "values": {"filled_shells": {"Cm 6d": {"electrons_per_atom": 2.1, "centre_eV": null, "lower_mark_eV": null, "upper_mark_eV": -1.3}, "Cm 5f": {"electrons_per_atom": 7.1, "centre_eV": -3.46, "lower_mark_eV": -3.7, "upper_mark_eV": -3.1}, "As 4s": {"electrons_per_atom": 1.5, "centre_eV": -10.4, "lower_mark_eV": -10.9, "upper_mark_eV": -9.4}, "As 4p": {"electrons_per_atom": 3.7, "centre_eV": -2.36, "lower_mark_eV": -4.0, "upper_mark_eV": -1.3}}, "states_at_the_fermi_level_per_eV_per_atom": 0.082, "mean_states_per_eV_per_atom_in_ranges_from_the_fermi_level": {"−1.5 to 0 eV": 0.33, "−0.3 to 0 eV": 0.066, "0 to 0.3 eV": 0.11, "0 to 1.5 eV": 0.46}, "shares_at_the_fermi_level_percent": {"Cm 6d": 49, "As 4p": 42, "Cm 5f": 6, "the rest": 3}, "states_at_the_fermi_level_per_eV_per_atom_of_its_element": {"Cm 6d": 0.081, "Cm 5f": 0.01, "As 4s": 0.001, "As 4p": 0.069}}, "ground_state": {"method": "r²SCAN+rVV10", "program": "our DFT code", "energy_above_hull_meV_per_atom": 0, "magnetic_order": "ferromagnetic"}, "notes_on_the_results": {"notes": ["Part of Cm 6d lies far down, among the s bands, which pull its lower mark down to −10.1 eV, and can pull its centre too, which comes out at −3.17 eV, so neither is given as a value.", "Within 1.5 eV of the Fermi level the density of states, per eV and atom and averaged over about 0.1 eV, is highest (1.21) at the upper end of that range. Within 1.5 eV of the Fermi level it is lowest (0.066) at −0.20 eV.", "The remaining notes are on the crystal's structure and ground state.", "r²SCAN+rVV10 can choose the wrong magnetic order in a metal."]}, "run_times": {"this_property": ["Our DFT code, r²SCAN+rVV10 single point with density of states (2 atoms, 10×10×10 k-mesh, 19×19×19 k-mesh for the density of states, spin-polarised): 19 s on 4 vCPUs (AMD EPYC)."]}}